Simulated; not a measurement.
{"formula": "Rh3PdSn2", "space_group": "Pmc2_1", "property": "orbital make-up of the electronic states", "method": {"name": "r²SCAN, with Löwdin's projections of the states", "program": "our DFT code", "known_error": "In our tests on 61 crystals, our DFT code and VASP agreed within 0.05 eV on a centre and 1 point on a share nine times in ten, but another choice of orbitals often changes a share by 10 to 60% of itself, and typically moves a centre by 0.1 eV, or by 0.3 for an early metal's d and 0.7 for a metal's p."}, "notes": ["Our DFT code projects the states on free atoms' orbitals, made orthogonal by Löwdin's method, and our own script averages over energy, so counts and shares are approximate.", "A shell's centre is the mean energy of the middle 80% of its filled states, over all its element's atoms, and its marks are the means around their 10% and 90% points. Its count includes its share of the bonds, so a formally empty shell has one too.", "Energies are from the Fermi level, and states are counted down to −12 eV, or −17 for Sn 5s and Sn 5p. A shell may have gaps between its marks, so its centre is a mean and needn't be a level. Weight in a distant band can pull a mark far out, and the centre too.", "Densities of states are of both spins, and are converged to about 5%, except beside narrow peaks and in dips. Those at the Fermi level are averaged over about 0.1 eV, so beside a steep edge they take in its tail.", "The rest of the states lies in shells that aren't named, such as most elements' outer s, or in no orbital, as between the atoms. Most metals' empty p shells aren't projected on, so their neighbours' counts and shares take in part of that weight.", "These states are calculated without spin–orbit coupling, which would split Sn 5p."], "structure": {"cell": {"a": 4.297, "b": 8.004, "c": 5.571}, "sites": [["Rh", "2a", 0, 0.0277, 0], ["Rh", "2a", 0, 0.3202, 0.3592], ["Rh", "2b", 0.5, 0.1804, 0.7101], ["Pd", "2b", 0.5, 0.4733, 0.0726], ["Sn", "2a", 0, 0.3458, 0.8368], ["Sn", "2b", 0.5, 0.1463, 0.2367]], "relaxed_in": "r²SCAN", "starting_structure": "a calculated one from the Alexandria database"}, "values": {"filled_shells": {"Rh 4d": {"electrons_per_atom": 8.5, "centre_eV": -2.34, "lower_mark_eV": -4.6, "upper_mark_eV": -0.7}, "Pd 4d": {"electrons_per_atom": 9.3, "centre_eV": -3.07, "lower_mark_eV": -4.9, "upper_mark_eV": -1.2}, "Sn 5s": {"electrons_per_atom": 1.3, "centre_eV": -8.41, "lower_mark_eV": -9.9, "upper_mark_eV": -3.8}, "Sn 5p": {"electrons_per_atom": 2.5, "centre_eV": -4.14, "lower_mark_eV": -6.3, "upper_mark_eV": -1.5}}, "states_at_the_fermi_level_per_eV_per_atom": 0.5, "mean_states_per_eV_per_atom_in_ranges_from_the_fermi_level": {"−1.5 to 0 eV": 1.13, "−0.3 to 0 eV": 0.77, "0 to 0.3 eV": 0.47, "0 to 1.5 eV": 0.4}, "shares_at_the_fermi_level_percent": {"Rh 4d": 70, "Sn 5p": 11, "Pd 4d": 9, "Sn 5s": 3, "the rest": 6}, "states_at_the_fermi_level_per_eV_per_atom_of_its_element": {"Rh 4d": 0.7, "Pd 4d": 0.28, "Sn 5s": 0.043, "Sn 5p": 0.17}}, "ground_state": {"method": "r²SCAN", "program": "our DFT code", "energy_above_hull_meV_per_atom": 0, "magnetic_order": "none"}, "notes_on_the_results": {"notes": ["Within 1.5 eV of the Fermi level the density of states, per eV and atom and averaged over about 0.1 eV, is highest (1.74) at −1.15 eV. Within 1.5 eV of the Fermi level it is lowest (0.24) at +0.80 eV."]}, "run_times": {"this_property": ["Our DFT code, r²SCAN single point with density of states (12 atoms, 280 k-points, 1,440-point k-mesh for the density of states): 68 s on 16 vCPUs (AMD EPYC)."]}}